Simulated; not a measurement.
{"formula": "C14H9Cl3N2", "space_group": "P-1", "property": "band gap", "method": {"name": "HSE06, without phonons or spin–orbit coupling, but for the values that name the coupling", "program": "dft", "known_error": "In our tests on crystals of molecules or rare-gas atoms, HSE06's gap was 2 to 4.6 eV narrower than our G₀W₀'s and 3.8 narrower than one measured band gap, though 0.3 above one edge of absorption."}, "notes": ["Coordinates of k are in the reciprocal axes of the conventional cell."], "values": {"band_gap_eV": 4.4, "gap_type": "indirect, but nearly direct", "valence_top_at": "zone-boundary point k = (0.5, 0, 0)", "conduction_bottom_at": "zone-boundary point k = (0.5, −0.5, 0)", "least_direct_gap_eV": 4.42, "least_direct_gap_at": "zone-boundary point k = (0, 0, 0.5)", "band_gap_with_spin_orbit_eV": 4.4}, "structure": {"cell": {"a": 6.38, "b": 7.896, "c": 13.692, "alpha": 105.86, "beta": 93.66, "gamma": 108.61}, "sites": [["C", "2i", 0.0472, 0.2083, 0.1061], ["C", "2i", 0.0551, 0.724, 0.0723], ["C", "2i", 0.168, 0.2996, 0.9628], ["C", "2i", 0.1701, 0.3727, 0.8253], ["C", "2i", 0.1751, 0.8163, 0.9287], ["C", "2i", 0.222, 0.2657, 0.0541], ["C", "2i", 0.2298, 0.7822, 0.0197], ["C", "2i", 0.2423, 0.6861, 0.2294], ["C", "2i", 0.2482, 0.9543, 0.3827], ["C", "2i", 0.3124, 0.8406, 0.6253], ["C", "2i", 0.3572, 0.8788, 0.3063], ["C", "2i", 0.3557, 0.1298, 0.4547], ["C", "2i", 0.424, 0.7702, 0.5497], ["C", "2i", 0.4235, 0.0163, 0.6973], ["H", "2i", 0.0776, 0.8744, 0.387], ["H", "2i", 0.1414, 0.7599, 0.6278], ["H", "2i", 0.1832, 0.5809, 0.2685], ["H", "2i", 0.3035, 0.8608, 0.8837], ["H", "2i", 0.2725, 0.1874, 0.5148], ["H", "2i", 0.3583, 0.6463, 0.1805], ["H", "2i", 0.3369, 0.0726, 0.7565], ["H", "2i", 0.3925, 0.287, 0.084], ["H", "2i", 0.3999, 0.7972, 0.047], ["N", "2i", 0.0491, 0.6749, 0.1617], ["N", "2i", 0.3061, 0.3597, 0.8961], ["Cl", "2i", 0.1104, 0.1659, 0.221], ["Cl", "2i", 0.2581, 0.4525, 0.7257], ["Cl", "2i", 0.2834, 0.5546, 0.4568]], "relaxed_in": "r²SCAN+rVV10", "starting_structure": "a measured one from the Crystallography Open Database"}, "ground_state": {"method": "r²SCAN+rVV10", "program": "dft", "energy_above_hull_meV_per_atom": 308, "band_gap_eV": 3.65, "magnetic_order": "none"}, "notes_on_the_results": {"notes": ["Spin–orbit coupling doesn't change the gap in r²SCAN on this structure, and so is taken not to change HSE06's.", "The remaining notes are on the crystal's structure and ground state.", "Its volume ends 6% smaller than in the measured structure from which it began. The calculation leaves out thermal and zero-point expansion."]}, "run_times": {"this_property": ["HSE06 single point with band energies (56 atoms, 12 k-points, bands at 7 k-points): 27 s on 32 vCPUs (Intel Xeon).", "r²SCAN single point, 2 runs (56 atoms): 15 s (18 k-points) and 34 s (72 k-points) on 16 vCPUs (Intel Xeon).", "r²SCAN single point with band energies, 2 runs (56 atoms, 18 k-points): 12 s (bands at 45 k-points) and 34 s (bands at 88 k-points) on 16 vCPUs.", "r²SCAN+SOC single point with band energies (56 atoms, 18 k-points, with a search for the band edges over many further k-points): 20 s on 16 vCPUs (AMD EPYC).", "Together these used 45 vCPU-minutes.", "Of these, the runs added for a study of the band edges with spin–orbit coupling (methods run: r²SCAN, r²SCAN+SOC) used 31 vCPU-minutes.", "A calculation may also rest on runs that weren't added for it."]}}